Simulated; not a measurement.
{"formula": "Co2RhIr", "space_group": "P4mm", "property": "magnetocrystalline anisotropy and orbital moments", "method": {"name": "r²SCAN with spin–orbit coupling, in the projected form, by second variation, summed by tetrahedra", "program": "dft", "known_error": "On 20 ferromagnetic metals in our tests, given their measured structures and orders, it had the measured easy direction for 16 and the anisotropy constant within a factor of two for 10, but another order can reverse its sign. r²SCAN has no unique form for spins that can tilt. On 60 random magnets with small cells, in the DFT code but with smearing, older PAW data and coarser k-meshes, the spin–orbit part in its multicollinear form, which we trust less, differed from the projected form's by a median of 21%, and had the other sign for 6. In the projected form, second variation came within 10% of self-consistent runs for 56 of the 58 of those that had both."}, "notes": ["With so heavy an element, second variation can be a third off a self-consistent result.", "The anisotropy is for 0 K, and includes the dipolar energy. We haven't tested the orbital moments against measurements.", "The remaining notes are on the crystal's structure and ground state.", "r²SCAN puts the magnetic metals Cr, Fe and Co too low in energy beside many of their compounds, so one that has been made can seem unstable, most of all where that element is among its competing phases.", "r²SCAN can give a metal moments that are too large, or that the real one lacks, and can choose the wrong order."], "structure": {"cell": {"a": 2.7, "c": 6.9}, "sites": [["Co", "1a", 0, 0, 0], ["Co", "1b", 0.5, 0.5, 0.2138], ["Rh", "1a", 0, 0, 0.4684], ["Ir", "1b", 0.5, 0.5, 0.7446]], "relaxed_in": "r²SCAN", "starting_structure": "a calculated one from the Alexandria database"}, "values": {"anisotropy_constant_MJ_per_m3": 4.29, "anisotropy_energy_meV_per_magnetic_atom": 0.67, "easy_axis": "c", "direction_is_clear_of_the_k_point_error": true, "orbital_moments_μB": {"spins along c": {"Co1": 0.077, "Co2": 0.078, "Rh": 0.029, "Ir": 0.061}, "spins along a": {"Co1": 0.072, "Co2": 0.081, "Rh": 0.033, "Ir": 0.063}}}, "ground_state": {"method": "r²SCAN", "program": "dft", "energy_above_hull_meV_per_atom": 66, "magnetic_order": "antiferromagnetic"}, "notes_on_the_results": {"notes": ["In the calculated order, spins are parallel out to 5.40 Å, and opposed in all of the Co1–Co2 pairs at 5.75 Å and in none at 5.91 Å. An element's sites are numbered as they come in the structure. The real crystal's pattern can be another.", "Spin–orbit coupling is added to the collinear state by second variation. In r²SCAN the spin moments within atomic spheres are Co1 ±2.05, Co2 ±2.11, Rh ±0.49, Ir ±0.38 μB. The magnetic atoms are taken to be those of Co1 and Co2.", "The easy axis is c. Spins at right angles to it, along a, cost 0.67 meV per magnetic atom more, so K = 4.29 MJ/m³, to within about 0.18 from the k-points and how they are summed.", "In meV per magnetic atom, the energy along a less that along c is made of +0.73 from spin–orbit coupling in second variation with smearing, +0.06 from removing the smearing and −0.11 from the dipolar fields between the atoms (without a sample's shape). Half the change in each element's spin–orbit energy is Co −0.17, Rh +0.14, Ir +0.59. That splits what two elements cause together equally between them, and would add up to the first part if second order were exact.", "Orbital moments are means over a site's atoms, projected on orthogonalised (Löwdin) atomic orbitals, in second variation, and positive where parallel to the atom's spin.", "The dipolar part is summed over the spin density of the run without spin–orbit coupling. It leaves out each atom's field on itself, taking an atom to be all the points that lie nearest to it.", "In its projected form, r²SCAN sees the spin density only along the direction that is being tested, so a tilt of the spins away from that direction has no exchange field.", "The finest k-mesh has 10,800 points. The directions' energies are summed on it by tetrahedra, which have no smearing but converge more slowly with the k-mesh. The density, the spin and orbital moments and the elements' shares have a Gaussian smearing of 0.1 eV. The PAW data and the cutoff, of 627 eV, are the defaults of the DFT code.", "The remaining notes are on the crystal's structure and ground state.", "Another structure of this formula, one built by analogy with a form of Mn₂RhIr, in space group Fm-3m, lies 11 meV per atom below the crystal."]}, "run_times": {"this_property": ["r²SCAN single point (8 atoms, 400 k-points, spin-polarised): 41 s on 4 vCPUs (Intel Xeon).", "NumPy and SciPy, dipolar sum over the spin density: 6 s on 4 vCPUs (Intel Xeon).", "r²SCAN single point with force-theorem magnetic anisotropy, continued from the converged state, 2 runs (8 atoms, 400 k-points, spin-polarised): 9.7 min (3,200-point k-mesh for the non-self-consistent bands) and 23 min (10,800-point k-mesh for the non-self-consistent bands) on 4 vCPUs (Intel Xeon).", "Together these used 2.3 vCPU-hours."]}}